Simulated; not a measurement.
{"film": "amorphous Al₂SiO₅", "guest": "Co", "method": "Plane-wave PAW DFT in our DFT code, at Γ, in fixed periodic cells with one added atom of the guest. Many starts were proposed by a learned potential, and r²SCAN found every structure here, with a cutoff of 330 eV, coarse grids and a held total spin. Energies are single points at those structures, with a free spin and the program's search for lower electronic states, in r²SCAN, r²SCAN+rVV10 and PBEsol at 570 eV, and in HSE06 and DD-PBE0 at 510 eV. (The cutoffs are smooth, and the program's warnings quote their upper ends, 10% higher.) Another method may prefer another site, spin or path than r²SCAN's. DD-PBE0 is PBE0 with 1/ε∞ of exact exchange, here 0.39. A full shell with a wide gap was tested for a magnetic state only in r²SCAN. There is no spin–orbit coupling, and no thermal or zero-point term. A cell's highest filled and lowest empty Kohn–Sham levels are given where they lie at the guest, shifted for its images, which can put them outside the gap.", "cells": "The film is modelled by 6 periodic cells, with no surface, which were chosen from 8 for a low energy, a wide gap and few dangling bonds. First the learned potential PET-MAD-S 1.6 quenched them from the melt at a median rate of about 70 K/ps, with springs to keep hot anions from pairing. r²SCAN, in an earlier build of our DFT code, then aged each by keeping whichever of over 100 local disturbances lowered it, and r²SCAN+rVV10 relaxed it to zero stress. This record uses 2 of them.", "check_against_measurements": "We found no measured energy of solution or charge level to check these against. Ten ions' bonds in silica, two silicate glasses and As₂Se₃ were a mean of 3.7% from those in X-ray absorption, and mostly too long, which missed our mark of 3%. The measured ions have compensating charges nearby, which these lack, and six are in a glass of another composition.", "known_errors": "Cells scatter by a median 0.14 eV, and in 10 trials another seed's first search moved the stablest energy by a mean of 0.15 eV (each about 6% of a typical one), and at worst by 0.65 eV. In cells four times as large, 9 energies at charge +1 moved by a mean of 0.02 eV (about 1%), 16 at +2 by 0.10 eV (2%), and 10 at higher charges by 0.25 eV (5%), and at worst by 0.53 eV. About a tenth of charged sites have a potential that is centred away from the guest, and can be further off. VASP's r²SCAN, at the same structures, differed from 21 energies of solution by a mean of 0.04 eV (1.5%). A search twice as hard found a site over 0.1 eV lower for 16 of 81 charges, and ended that much higher for 3. Real films have rarer and deeper sites, and other defects, than a few small cells do, and their density may differ.", "film_alone": {"atoms_in_a_cell": {"Al": 28, "O": 70, "Si": 14}, "density_g_per_cm3": 2.85, "r²SCAN_permittivity_at_Γ_as_a_median_of_three_cells": {"static": 6.53, "optical": 2.55}, "gap_at_Γ_eV": {"r²SCAN": 4.64, "r²SCAN+rVV10": 4.55, "PBEsol": 3.92, "HSE06": 5.75, "DD-PBE0": 7.94}}, "definitions": "An energy of solution is that of moving one atom from its own crystal (ferromagnetic hcp Co, relaxed in each semilocal method on a dense mesh), or from the vacuum, to the lowest site found in a cell. Any electrons go to or from the middle of that method's gap. A real contact sets another Fermi level, and each eV higher adds the charge × 1 eV, so a negative energy needn't mean that the metal dissolves. A charge is the whole cell's, and needn't be the guest's oxidation state. Its images are corrected by Kumagai and Oba's scheme. Charges from −1 to +3 were tried. A learned potential relaxed over 100 starts in a cell, in its voids and its bonds, and at each charge r²SCAN relaxed the lowest few and some others. In cell 1 r²SCAN also started from low sites found there for Ga, Mo and Mn. In cell 2 r²SCAN also started from low sites found there for Ni and Cu. The guest replaces no atom, so a slow reaction with the film could end lower. A charge has values only if r²SCAN leaves no loose electron, hole or spin in the film in at least half of the cells, though the film's own bonds may take up or give a pair of electrons. A level under 0 or over the gap lies in a band. Two of the film's atoms count as bonded up to 0.33 Å over their covalent radii's sum, unless both are Si, Ge, B or P and they share two or more N, O or C neighbours. A bond is listed as broken or made only if their distance also changes by over 0.5 Å, and a metal's contacts with metals, Si or Ge aren't listed.", "stablest_charge_at_mid-gap": {"r²SCAN": "+2", "r²SCAN+rVV10": "+2", "PBEsol": "+2", "HSE06": "+2", "DD-PBE0": "+2"}, "its_mean_energy_of_solution_eV": {"from_its_crystal": {"r²SCAN": 1.32, "r²SCAN+rVV10": 1.18, "PBEsol": 2.23}, "from_the_free_atom": {"r²SCAN": -3.31, "r²SCAN+rVV10": -3.72, "PBEsol": -3.59, "HSE06": -3.44, "DD-PBE0": -3.92}}, "references'_moments_μB": {"the_free_atom": 3.0, "an_atom_of_its_crystal": {"r²SCAN": 1.8, "r²SCAN+rVV10": 1.7, "PBEsol": 1.6}}, "mean_charge_levels_over_the_valence_edge_eV": {"r²SCAN": {"+3/+2": -0.33, "+2/+1": 2.45, "+1/−1": 3.22}, "r²SCAN+rVV10": {"+3/+2": -0.33, "+2/+1": 2.45, "+1/−1": 3.2}, "PBEsol": {"+3/+2": -0.42, "+2/+1": 2.0, "+1/0": 2.59, "0/−1": 3.38}, "HSE06": {"+3/+2": 0.22, "+2/+1": 3.49, "+1/−1": 4.13}, "DD-PBE0": {"+3/+2": 1.3, "+2/+1": 5.05, "+1/−1": 5.49}}, "methods_agree_on": {"the_stablest_charge": true, "the_sign_from_its_crystal": true, "the_sign_from_the_free_atom": true}, "by_charge": {"−1": {"mean_from_its_crystal_eV": {"r²SCAN": 3.24, "r²SCAN+rVV10": 3.21, "PBEsol": 4.31}, "mean_from_the_free_atom_eV": {"r²SCAN": -1.38, "r²SCAN+rVV10": -1.68, "PBEsol": -1.51, "HSE06": -0.31, "DD-PBE0": 0.21}, "r²SCAN_lowest_sites": {"cell 1": {"from_its_crystal_eV": 2.91, "charge_correction_in_that_eV": 0.16, "film's_bonds_changed": {"broken": {"Al–O": 13, "Si–O": 1}, "made": {"Al–O": 11}}, "neighbours_Å": "O 2.04, O 2.11, O 2.28, O 2.29", "guest's_Bader_charge_e": 0.81, "cell's_moment_μB": 2.0, "guest's_Hirshfeld_moment_μB": 1.94, "highest_filled_level": {"over_the_film's_valence_edge_eV": 3.47, "share_on_the_guest": 0.92}, "atoms_within_3.6_Å_of_the_guest_xyz": "O -1.48 0.60 1.27; O 0.92 -1.31 -1.37; O -1.21 -0.02 -1.93; O 0.96 -0.36 2.05; Al -2.22 -1.06 1.18; Si -0.01 -0.84 -2.64; O 0.05 2.80 -0.39; O -0.97 -2.07 2.16; O -2.55 -2.01 -0.21; Si 1.89 0.85 2.70; Si 0.23 -1.37 3.12; O 3.03 1.15 -1.07; Si -2.22 1.78 2.14; O 3.02 1.04 1.61"}, "cell 2": {"from_its_crystal_eV": 3.57, "charge_correction_in_that_eV": 0.19, "film's_bonds_changed": {"broken": {"Al–O": 2, "Si–O": 1}, "made": {"Al–O": 2}}, "neighbours_Å": "O 2.17, O 2.26, Si 2.28, O 2.50", "guest's_Bader_charge_e": 0.41, "cell's_moment_μB": 2.0, "guest's_Hirshfeld_moment_μB": 1.92, "highest_filled_level": {"over_the_film's_valence_edge_eV": 2.64, "share_on_the_guest": 0.93}, "lowest_empty_level": {"over_the_film's_valence_edge_eV": 4.81, "share_on_the_guest": 0.46}, "atoms_within_3.6_Å_of_the_guest_xyz": "O -1.14 -1.39 1.22; O -1.98 1.08 -0.16; Si 2.02 -1.05 -0.16; O -1.74 -0.83 -1.60; Al -1.53 -2.18 -0.38; Al -0.39 -1.26 2.81; Si -2.54 0.76 -1.75; O 0.41 0.24 3.15; Si -2.81 1.08 1.27; O -1.78 1.45 2.42; O 3.38 -0.12 -0.49; O 2.14 -2.47 -1.05; O 0.36 -1.37 -3.17; O 2.84 -1.57 1.26; O -0.40 -3.31 -1.01; O 2.62 2.13 1.05"}}}, "0": {"mean_from_its_crystal_eV": {"r²SCAN": 2.67, "r²SCAN+rVV10": 2.62, "PBEsol": 2.9}, "mean_from_the_free_atom_eV": {"r²SCAN": -1.95, "r²SCAN+rVV10": -2.28, "PBEsol": -2.92, "HSE06": -0.98, "DD-PBE0": -0.36}, "r²SCAN_lowest_sites": {"cell 1": {"from_its_crystal_eV": 2.61, "film's_bonds_changed": {"broken": {"Al–O": 4, "Si–O": 2}, "made": {"Al–O": 3, "Si–O": 1}}, "neighbours_Å": "O 1.87, O 1.97, Si 2.15, O 2.20", "guest's_Bader_charge_e": 0.38, "cell's_moment_μB": 1.0, "guest's_Hirshfeld_moment_μB": 1.08, "highest_filled_level": {"over_the_film's_valence_edge_eV": 2.54, "share_on_the_guest": 0.84}, "lowest_empty_level": {"over_the_film's_valence_edge_eV": 4.44, "share_on_the_guest": 0.36}, "atoms_within_3.6_Å_of_the_guest_xyz": "O 0.61 1.03 -1.43; O -0.37 -0.95 1.69; Si -1.77 1.20 0.25; O -1.12 -1.73 -0.78; Si -1.34 -1.97 0.83; O 1.45 -1.30 -1.87; Al 0.36 2.59 -0.69; O 1.41 2.52 0.80; O -1.30 2.71 -0.13; Al -0.06 -2.24 -2.07; Al 2.15 0.38 -2.18; O -2.99 0.64 -0.71; O -0.30 1.56 2.82; Al -0.40 -0.15 3.27; O -2.55 1.18 1.77; O -2.87 -1.41 1.05; Al 2.30 -2.50 -0.85"}, "cell 2": {"from_its_crystal_eV": 2.74, "film's_bonds_changed": "none", "neighbours_Å": "O 1.88, O 1.97, Al 2.71", "guest's_Bader_charge_e": 0.05, "cell's_moment_μB": 1.0, "guest's_Hirshfeld_moment_μB": 1.26, "highest_filled_level": {"over_the_film's_valence_edge_eV": 3.08, "share_on_the_guest": 0.81}, "atoms_within_3.6_Å_of_the_guest_xyz": "O -1.42 -1.15 -0.45; O 1.19 1.00 1.21; Al -0.34 1.83 1.68; Al -2.58 0.12 -0.02; Al 1.12 -2.16 1.20; O 2.59 -1.09 0.68; O 0.34 -3.00 -0.11; Si 2.60 0.29 1.62; O -0.11 -2.00 2.35; O -1.64 0.95 2.56; O 1.46 2.75 -0.96; Al -0.22 3.05 -1.19; O -0.74 3.20 0.55; O 0.97 -1.99 -2.53; O -2.86 1.84 0.03; Al -1.73 -2.89 -0.51"}}}, "+1": {"mean_from_its_crystal_eV": {"r²SCAN": 1.45, "r²SCAN+rVV10": 1.35, "PBEsol": 2.27}, "mean_from_the_free_atom_eV": {"r²SCAN": -3.18, "r²SCAN+rVV10": -3.54, "PBEsol": -3.55, "HSE06": -2.82, "DD-PBE0": -2.83}, "r²SCAN_lowest_sites": {"cell 1": {"from_its_crystal_eV": 1.47, "charge_correction_in_that_eV": 0.19, "film's_bonds_changed": {"broken": {"Al–O": 2}, "made": {"Al–O": 2, "Si–O": 1}}, "neighbours_Å": "O 2.04, O 2.11, O 2.23, O 2.43", "guest's_Bader_charge_e": 0.79, "cell's_moment_μB": 2.0, "guest's_Hirshfeld_moment_μB": 1.92, "highest_filled_level": {"over_the_film's_valence_edge_eV": 3.05, "share_on_the_guest": 0.93}, "atoms_within_3.6_Å_of_the_guest_xyz": "O 1.68 -0.46 1.08; O -0.60 1.62 1.21; O -0.02 1.82 -1.28; O 0.52 -2.28 -0.65; Al 0.37 2.75 0.21; O 0.10 -2.05 2.11; Al 1.70 -2.35 0.90; Si -0.69 1.36 -2.68; O 2.13 2.36 0.51; Al 2.83 0.88 1.32; O 0.23 0.08 -3.27; O -2.03 0.39 -2.56; Si -0.55 1.63 2.87; Al -1.17 -3.05 -0.91; O -3.38 -0.15 -0.26; O -2.45 -1.00 2.13; Al 1.39 -0.76 3.01; Si -1.50 -2.34 2.00; O 0.20 0.41 3.49; O -2.12 -2.04 -2.04"}, "cell 2": {"from_its_crystal_eV": 1.42, "charge_correction_in_that_eV": 0.24, "film's_bonds_changed": {"broken": {"Al–O": 3, "Si–O": 1}, "made": {"Al–O": 2, "Si–O": 1}}, "neighbours_Å": "O 2.01, O 2.15, O 2.16, O 2.24", "guest's_Bader_charge_e": 0.81, "cell's_moment_μB": 2.0, "guest's_Hirshfeld_moment_μB": 1.91, "highest_filled_level": {"over_the_film's_valence_edge_eV": 3.02, "share_on_the_guest": 0.92}, "atoms_within_3.6_Å_of_the_guest_xyz": "O -0.58 1.92 0.00; O 1.31 0.07 -1.70; O 0.97 -1.90 0.33; O -0.83 -1.32 -1.61; O -1.08 0.90 2.25; Si 0.47 -1.04 -2.53; Al 2.43 -1.11 0.86; Si -0.97 2.33 1.54; O -2.15 -1.95 0.69; Si -2.27 -1.72 -0.90; O 3.08 0.38 0.20; Al -0.94 2.98 -1.34; Si 0.49 -3.44 0.23; O 2.32 -0.73 2.59; O -0.42 -1.41 3.23"}}}, "+2": {"mean_from_its_crystal_eV": {"r²SCAN": 1.32, "r²SCAN+rVV10": 1.18, "PBEsol": 2.23}, "mean_from_the_free_atom_eV": {"r²SCAN": -3.31, "r²SCAN+rVV10": -3.72, "PBEsol": -3.59, "HSE06": -3.44, "DD-PBE0": -3.92}, "r²SCAN_lowest_sites": {"cell 1": {"from_its_crystal_eV": 1.1, "charge_correction_in_that_eV": 0.64, "film's_bonds_changed": {"broken": {"Al–O": 4, "Si–O": 1}, "made": {"Al–O": 5, "Si–O": 1}}, "neighbours_Å": "O 1.97, O 1.98, O 2.04, O 2.10", "guest's_Bader_charge_e": 1.35, "cell's_moment_μB": 3.0, "guest's_Hirshfeld_moment_μB": 2.66, "highest_filled_level": {"over_the_film's_valence_edge_eV": 0.18, "share_on_the_guest": 0.87}, "lowest_empty_level": {"over_the_film's_valence_edge_eV": 2.53, "share_on_the_guest": 0.86}, "atoms_within_3.6_Å_of_the_guest_xyz": "O 0.34 -0.87 1.74; O 0.66 -1.15 -1.46; O -1.28 1.43 -0.71; O 0.58 1.69 1.10; Al 1.47 0.53 2.23; Al -1.28 2.49 0.80; O -0.89 -2.79 0.15; Al 0.16 -2.83 -1.24; Si -2.29 1.05 -1.95; O -1.65 -0.29 -2.72; O 2.96 -0.06 1.21; Al -0.01 -0.88 -3.12; O -2.25 1.46 1.85; Al 0.10 -2.76 1.76; O 2.23 -2.64 0.70"}, "cell 2": {"from_its_crystal_eV": 1.53, "charge_correction_in_that_eV": 1.05, "film's_bonds_changed": {"broken": {"Al–O": 4, "Si–O": 1}, "made": {"Al–O": 2, "Si–O": 1}}, "neighbours_Å": "O 2.00, O 2.08, O 2.14, O 2.15, O 2.18", "guest's_Bader_charge_e": 1.42, "cell's_moment_μB": 3.0, "guest's_Hirshfeld_moment_μB": 2.69, "highest_filled_level": {"over_the_film's_valence_edge_eV": -0.77, "share_on_the_guest": 0.83}, "lowest_empty_level": {"over_the_film's_valence_edge_eV": 1.35, "share_on_the_guest": 0.9}, "atoms_within_3.6_Å_of_the_guest_xyz": "O -0.41 1.95 -0.13; O -0.73 -1.17 -1.56; O 1.10 -1.80 0.36; O 1.36 0.15 -1.66; O -0.84 0.70 1.88; O -1.98 -1.83 0.67; Si 0.55 -0.94 -2.56; Si -0.77 2.30 1.44; Si -2.19 -1.68 -0.92; Al 2.63 -1.14 0.92; O 3.16 0.38 0.24; Si 0.63 -3.37 0.23; Si -1.21 -0.15 3.24; Al -0.80 3.09 -1.42; O -3.17 -0.57 -1.45; O -0.29 -1.45 3.23"}}}, "+3": {"mean_from_its_crystal_eV": {"r²SCAN": 3.97, "r²SCAN+rVV10": 3.78, "PBEsol": 4.61}, "mean_from_the_free_atom_eV": {"r²SCAN": -0.65, "r²SCAN+rVV10": -1.11, "PBEsol": -1.21, "HSE06": -0.79, "DD-PBE0": -1.25}, "r²SCAN_lowest_sites": {"cell 1": {"from_its_crystal_eV": 3.67, "charge_correction_in_that_eV": 1.7, "film's_bonds_changed": {"broken": {"Al–O": 4, "Si–O": 1}, "made": {"Al–O": 6, "Si–O": 1}}, "neighbours_Å": "O 1.82, O 1.86, O 2.01, O 2.05", "guest's_Bader_charge_e": 1.66, "cell's_moment_μB": 4.0, "guest's_Hirshfeld_moment_μB": 3.03, "lowest_empty_level": {"over_the_film's_valence_edge_eV": -0.55, "share_on_the_guest": 0.8}, "atoms_within_3.6_Å_of_the_guest_xyz": "O 0.36 -0.79 1.60; O 0.60 -1.01 -1.44; O -1.21 1.41 -0.77; O 0.63 1.68 0.98; Al 1.55 0.62 2.19; O -0.86 -2.73 0.10; Al -1.28 2.55 0.71; Al 0.21 -2.79 -1.27; O -2.19 1.47 1.75; O 2.99 -0.03 1.15; Si -2.27 1.07 -2.01; O -1.65 -0.25 -2.80; Al 0.11 -2.80 1.71; Al -0.02 -0.83 -3.20; O 2.25 -2.59 0.62"}, "cell 2": {"from_its_crystal_eV": 4.27, "charge_correction_in_that_eV": 2.05, "film's_bonds_changed": {"broken": {"Al–O": 3, "Si–O": 1}, "made": {"Al–O": 3, "Si–O": 1}}, "neighbours_Å": "O 1.99, O 2.09, O 2.13, O 2.15, O 2.24", "guest's_Bader_charge_e": 1.42, "cell's_moment_μB": 2.0, "guest's_Hirshfeld_moment_μB": 2.69, "highest_filled_level": {"over_the_film's_valence_edge_eV": -1.15, "share_on_the_guest": 0.83}, "atoms_within_3.6_Å_of_the_guest_xyz": "O -0.39 1.95 -0.13; O -0.71 -1.17 -1.58; O 1.11 -1.78 0.37; O 1.37 0.16 -1.65; O -0.83 0.76 1.94; O -1.93 -1.85 0.66; Si 0.58 -0.94 -2.56; Si -0.75 2.33 1.45; Si -2.16 -1.69 -0.93; Al 2.65 -1.12 0.92; O 3.19 0.40 0.23; Si 0.65 -3.35 0.23; Al -0.78 3.07 -1.44; Si -1.26 -0.11 3.26; O -3.14 -0.57 -1.43"}}}}, "doubts": ["Some of these results are doubtful; see the notes after them."], "notes_on_the_results": {"doubts": ["At charge +3 in cell 2, in r²SCAN, r²SCAN+rVV10, PBEsol and HSE06, a hole lies in the film, or in a new bond between its anions.", "At charge +3 in cell 2, in DD-PBE0, much of the spin lies in the film, away from the guest.", "At charge +3 in cell 2, the state in HSE06 and DD-PBE0 has a moment of about 4 μB, but the structure was found with 2.", "At charge +3, the cells' sites rank quite differently in PBEsol and DD-PBE0 than in r²SCAN, so the mean there is probably too high, and its levels unsure."]}, "run_times": ["the guest's starting places, by geometry alone, 2 runs: 7 s each on 4 vCPUs (Intel Xeon).", "relaxations with a learned potential, and not DFT, 20 runs (113 atoms): 7 to 17 s each on one shared H100.", "relaxations at each charge, in r²SCAN at the searches' cutoff, in our DFT code, 2 runs (113 atoms): 337 to 363 s each on one H100.", "relaxations at each charge, in r²SCAN at the searches' cutoff, in our DFT code, 12 runs (113 atoms): 306 to 1,642 s each on 4 vCPUs (AMD EPYC 9755).", "relaxations of the film with the guest taken out, in r²SCAN at the searches' cutoff, in our DFT code, 6 runs (112 atoms): 110 to 572 s each on 4 vCPUs (AMD EPYC 9755).", "single points in r²SCAN, with the search for lower states, in our DFT code, 4 runs (112 atoms): 80 to 244 s each on 8 vCPUs (AMD EPYC 9755).", "single points in r²SCAN, then r²SCAN+rVV10, then PBEsol, with the search for lower states, in our DFT code, 12 runs (112 to 113 atoms): 40 to 560 s each on 8 vCPUs (AMD EPYC, AMD EPYC 9755).", "single points in HSE06, then DD-PBE0, with the search for lower states, in our DFT code, 2 runs (112 atoms): 13 to 15 s each on one H200.", "single points in HSE06, then DD-PBE0, with the search for lower states, in our DFT code, 10 runs (113 atoms): 32 to 60 s each on one H100.", "the free atom in r²SCAN, in our DFT code (1 atoms): 367 s on 8 vCPUs (AMD EPYC).", "the free atom in r²SCAN+rVV10, in our DFT code (1 atoms): 169 s on 8 vCPUs (AMD EPYC).", "the free atom in PBEsol, in our DFT code (1 atoms): 37 s on 8 vCPUs (AMD EPYC).", "the free atom in HSE06, in our DFT code (1 atoms): 197 s on 8 vCPUs (AMD EPYC).", "the free atom in DD-PBE0, in our DFT code (1 atoms): 220 s on 8 vCPUs (AMD EPYC).", "the guest's own crystal, relaxed in r²SCAN, in our DFT code (2 atoms): 24 s on 8 vCPUs (AMD EPYC).", "the guest's own crystal, relaxed in r²SCAN+rVV10, in our DFT code (2 atoms): 17 s on 8 vCPUs (AMD EPYC).", "the guest's own crystal, relaxed in PBEsol, in our DFT code (2 atoms): 10 s on 8 vCPUs (AMD EPYC)."]}